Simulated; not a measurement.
{"formula": "Ba3MnUS6", "space_group": "R-3c", "property": "lattice thermal conductivity", "of": {"temperature_K": 300}, "method": {"name": "the phonons' Boltzmann equation with three-phonon, four-phonon and isotope scattering but none by spins, and wave-like tunnelling between branches, on forces from r²SCAN+rVV10", "program": "The DFT code, phono3py 4.13 and FourPhonon 1.3, with our own scripts for the force constants", "known_error": "In our test of r²SCAN near 300 K on 44 crystals that are bonded in three dimensions, it lay typically 13% above single crystals' measured values and 50% above polycrystals', and one in ten was off by a factor of 2. None of those was a metal or a magnet, or held hydrogen."}, "notes": ["The crystal is taken as perfectly ordered, and any mixing of its elements on one kind of site, as in a solid solution, would usually lower the conductivity, and greatly if their masses differ widely.", "The conductivity is a mean over directions, for the perfect lattice as it is at 0 K, whether or not that survives to this temperature.", "The strongest bonds set the cubic forces' share, which says little of a loosely held atom.", "The carriers' medians are weighted by the heat that each mode carries, and that of the free path needn't be the product of the other two. These medians follow whichever modes still carry the heat, so more scattering can raise them.", "Branches are counted from the lowest at each wavevector.", "The phonons' mesh has 375 wavevectors, and a listed mode's share of the heat is that of all its equivalent wavevectors together. The modes nearest Γ also stand for the longer waves that the mesh misses, so their shares, and those of the lowest frequencies, depend on the mesh.", "Tunnelling between branches is in the conductivity, and is left out of the shares of the heat and of the medians.", "The heat capacity and the diffusivity too are the vibrations' alone.", "Wavevectors q are in the reciprocal axes of the conventional cell.", "The vibrations are calculated without spin–orbit coupling, which can shift them with such heavy atoms.", "The remaining notes are on the crystal's structure and ground state.", "A partly filled 5f shell has several states in r²SCAN, and a calculation can end in one that is up to 0.1 eV per atom above the lowest, with another gap and another ranking of the magnetic orders.", "The ground state's moments on uranium are the spins alone, without the orbital moments that spin–orbit coupling brings. The real moments on uranium, and their order, may be quite different, or they may vanish.", "r²SCAN puts the filled 5f levels of uranium too high and the empty ones too low, so the real gap may be much wider than r²SCAN's.", "With spin–orbit coupling a gap in r²SCAN+rVV10 is usually too narrow, so it needn't be nearer the real one than the gap without.", "r²SCAN+rVV10 can choose the wrong magnetic order, or give one to a crystal that really has none."], "caution": "The crystal's structure or ground state is in some doubt; see the notes after the results.", "values": {"conductivity_W_per_m_K": 2.0, "conductivity_by_axis_W_per_m_K": {"a": 1.8, "b": 1.8, "c": 2.5}, "isotopically_pure_conductivity_W_per_m_K": 2.0, "conductivity_in_100_nm_grains_W_per_m_K": 1.4, "conductivity_by_axis_within_one_100_nm_grain_W_per_m_K": {"a": 1.2, "b": 1.2, "c": 1.7}, "frequency_below_which_heat_is_carried_in_100_nm_grains_cm-1": {"50%": 46, "90%": 173}, "percent_of_heat_by_the_lowest_three_branches_in_100_nm_grains": 67, "lattice_thermal_diffusivity_mm2_per_s": 1.3, "isochoric_heat_capacity_MJ_per_m3_K": 1.51, "heat_carriers": {"median_free_path_nm": 38, "median_speed_km_per_s": 2.3, "median_lifetime_ps": 13, "percent_of_heat_capacity_that_carries_half_the_heat": 0.54}, "frequency_below_which_heat_is_carried_cm-1": {"50%": 35, "90%": 108}, "percent_of_heat_by_frequency_cm-1": {"0 to 25": 26, "25 to 50": 44, "50 to 75": 15, "75 to 100": 4, "100 to 125": 3, "125 to 150": 1, "150 to 175": 1, "175 to 200": 1, "200 to 225": 3, "over 225": 2}, "percent_of_heat_by_branch": {"1": 21, "2": 26, "3": 30, "4": 3, "5": 2, "6": 2, "7 to 66": 16}, "modes_that_carry_the_most_heat": [{"branch": 3, "at": "q = (1/5, 0, 0)", "equivalent_wavevectors": 6, "frequency_cm-1": 27, "speed_km_per_s": 4.1, "lifetime_ps": 31, "percent_of_heat": 6.7}, {"branch": 3, "at": "q = (0, 0, 1/5)", "equivalent_wavevectors": 2, "frequency_cm-1": 24, "speed_km_per_s": 4.7, "lifetime_ps": 58, "percent_of_heat": 4.3}, {"branch": 3, "at": "q = (1/5, 0, 1/5)", "equivalent_wavevectors": 6, "frequency_cm-1": 35, "speed_km_per_s": 4.1, "lifetime_ps": 23, "percent_of_heat": 4.0}, {"branch": 1, "at": "q = (1/5, 0, 0)", "equivalent_wavevectors": 6, "frequency_cm-1": 15, "speed_km_per_s": 2.3, "lifetime_ps": 52, "percent_of_heat": 3.6}, {"branch": 2, "at": "q = (1/5, 0, 0)", "equivalent_wavevectors": 6, "frequency_cm-1": 15, "speed_km_per_s": 2.4, "lifetime_ps": 50, "percent_of_heat": 3.5}, {"branch": 3, "at": "q = (0, 1/5, 1/5)", "equivalent_wavevectors": 6, "frequency_cm-1": 33, "speed_km_per_s": 4.0, "lifetime_ps": 20, "percent_of_heat": 3.2}, {"branch": 2, "at": "q = (0, 1/5, 1/5)", "equivalent_wavevectors": 6, "frequency_cm-1": 22, "speed_km_per_s": 2.6, "lifetime_ps": 42, "percent_of_heat": 2.9}, {"branch": 2, "at": "q = (1/5, 0, 1/5)", "equivalent_wavevectors": 6, "frequency_cm-1": 22, "speed_km_per_s": 2.6, "lifetime_ps": 42, "percent_of_heat": 2.9}], "heat_capacity_weighted_anharmonic_linewidth_percent_of_frequency": 2.8, "cubic_forces_at_classical_thermal_displacements_percent_of_harmonic": 18, "four_phonon_percent_of_heat_carrying_phonons_scattering": 4, "tunnelling_percent_of_conductivity": 11}, "structure": {"cell": {"a": 12.041, "c": 13.624}, "sites": [["Ba", "18e", 0.3802, 0, 0.25], ["Mn", "6b", 0, 0, 0], ["U", "6a", 0, 0, 0.25], ["S", "36f", 0.0258, 0.1805, 0.3825]], "relaxed_in": "r²SCAN+rVV10", "starting_structure": "a calculated one from the Materials Project"}, "ground_state": {"method": "r²SCAN+rVV10", "program": "dft", "energy_above_hull_meV_per_atom": 0, "magnetic_order": "antiferromagnetic", "kind_of_order_is_decided_in_this_method": false}, "notes_on_the_results": {"notes": ["The force constants were fitted to the forces in 32 randomly displaced supercells, with Born charges found by perturbation theory with PBEsol+U, on the crystal as relaxed in that, with a U of 3.9 eV on Mn and 4 eV on uranium.", "The forces are those of the antiferromagnetic state that was calculated, at 0 K. Its spins then have less symmetry than the crystal, so the fit averages the force constants over their domains, and misses the harmonic forces by 0.2%. Heat that the spins carry is left out, and so is their scattering of phonons. That scattering would lower the lattice's part, above all where the spins are disordered. In our test at 300 K, MnF₂, MnO and MnTe, and NiO and Fe₂O₃ with a U, came out at 0.7 to 1.4 times their measured conductivities, but Cr₂O₃ at 3.4 times.", "The conductivity would be 4% higher without four-phonon scattering, and unchanged in the relaxation-time approximation.", "Our own correction for the longest sound waves, which phono3py's mesh samples poorly, gives 14% of the conductivity.", "The grains' walls are taken to scatter every phonon. The conductivity in grains includes 0.21 W/(m K) of tunnelling, which was calculated again with the walls' scattering added to the modes' widths. The values by axis within one grain include tunnelling.", "Tunnelling isn't calculated again for the mean values without four-phonon scattering and with one isotope of each element, but is held at 0.21 W/(m K).", "By the fitted force constants, the lowest optical mode at Γ is 62 cm⁻¹, moving the atoms mostly perpendicular to c, with 62% of its kinetic energy on U, 27% on Ba and 12% on S; and the lowest mode of the waves that double the cell, at q = (1/2, 0, 1/2), is 43 cm⁻¹, moving the atoms mostly perpendicular to c, with 46% of its kinetic energy on Ba, 32% on U and 18% on S. A mode can be low because its atoms are heavy, so these shares needn't show which atom is held most loosely.", "A separate calculation of its harmonic spectrum, by frozen waves, found no imaginary mode at its own wavevectors.", "The remaining notes are on the crystal's structure and ground state.", "The magnetic order is undecided, since the states that were compared may fill their orbitals differently.", "The ground state's band edges weren't searched for again with spin–orbit coupling, so its gap with that may be too wide."]}, "run_times": {"this_property": ["Drawing of randomly displaced supercells: 3 s on 4 vCPUs (Intel Xeon).", "r²SCAN+rVV10 single point, 34 runs (spin-polarised): from 75 s (176 atoms, 1 k-point) to 8.8 min (176 atoms, 4 k-points) on 16 vCPUs, summing to 1.9 h.", "r²SCAN+rVV10 single point, 2 runs (220 atoms, 2×2×2 k-mesh, spin-polarised): 8.0 to 16 min each on 32 vCPUs (Intel Xeon).", "PBEsol+U single point, 3 runs (44 atoms, spin-polarised): from 24 s (12 k-points) to 91 s (40 k-points) on 16 vCPUs (AMD EPYC), summing to 2.5 min.", "PBEsol+U search for the lowest filling of the orbitals (44 atoms, 4 k-points, spin-polarised, light settings): 2.6 min on 4 vCPUs (AMD EPYC).", "PBEsol+U relaxation (44 atoms, 12 k-points, spin-polarised, 5 steps): 2.5 min on 16 vCPUs (AMD EPYC).", "PBEsol+U single point with band energies, 2 runs (44 atoms, 40 k-points, spin-polarised): 92 s (bands at 25 k-points) and 3.9 min (bands at 63 k-points) on 16 vCPUs (AMD EPYC).", "PBEsol+U DFPT permittivity and Born charges with their ground state (44 atoms, 16 k-points, 128-point k-mesh for the field's response in a reduced basis, spin-polarised): 13 min on 32 vCPUs (AMD EPYC).", "phono3py and FourPhonon, phonon Boltzmann transport with three-phonon scattering and randomly sampled four-phonon processes, after a fit of force constants to given forces (22 atoms, 375 three-phonon q-points): 5.4 min on 16 vCPUs (AMD EPYC).", "Together these used 54 vCPU-hours."]}}